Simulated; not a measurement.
{"material": "amorphous SiO₂/largely crystalline HfO₂ with an oxide layer of 75% Na and 25% Dy", "family": "dipole layers between amorphous silica and largely crystalline hafnia", "design": {"dopant": "Na", "codopant": "Dy", "share": 25}, "added_cations_1e14_per_cm2": {"Dy": 1.81, "Na": 5.44}, "method": "Learned potentials made this structure. NEP89 quenched the two films, and PET-MAD relaxed them, and then, with every mass set to 25 u, melted the middle of the stack at 5000 K, held it at 3200 K for 4.5 ps, cooled it to 1400 K in 9 ps and then to 100 K, and relaxed it. r²SCAN in our DFT code at 500 eV (PAW, Γ point, dipole correction) then relaxed it for up to 12 steps, towards 0.12 eV/Å. Atoms tagged 0 stayed where the potentials put them, and those tagged 2 moved as one body. The undoped stacks' and crystalline oxides' values were calculated beforehand in our DFT code, with the same PAW files. A threshold shift is the vacuum step of a blank, which is the same stack with a layer of HfO₂, less this stack's. The learned potential is poor for open 4f shells, so it melted Y in place of Dy, and only the DFT relaxation tells the two apart. There Dy is trivalent, with its 4f electrons held in the core, so their levels are left out of the gap.", "check_against_measurements": "This method missed its check: for six elements, differences between mean shifts were 0.32 V off, where 0.25 was allowed and predicting no change gives 0.44. That supports a large change's direction, and not its size. The other quantities are unchecked. Measured with Dy alone, in other stacks: about −0.25 V from a 1 nm cap, of which an unknown share reached the interface (Van Elshocht et al., Journal of Vacuum Science and Technology B 27, 209, 2009). No measured shift was compared for Na.", "limits": "There is no silicon channel, gate metal or fixed charge, and the layer was put at the interface by hand. The potentials have no explicit long-range electrostatics. PET-MAD's energies favour large dipoles more than r²SCAN's do, so it probably exaggerates differences between layers. The slab's free faces can set its gap. The melt's height is fixed by an assumed volume for each oxide, which the added thickness mostly repeats.", "note": "This is one small glass. Its step scatters from glass to glass by 0.6 to 1.2 V, depending on the layer, so only the mean of many is a prediction. A state's shares are as our DFT code divides it among the atoms, and another division would give other shares.", "caution": "Some of these results are doubtful; see the notes after them.", "zero_of_the_shifts": "The blank only adds HfO₂ to HfO₂, which should shift nothing, yet its vacuum step lies 0.26 ± 0.05 V from that of the stack with no layer, for an unknown cause. So the zero of these shifts is unsure by about that much, and those from the blank were mostly more negative than the measured ones.", "threshold_shift_of_all_cells_V": {"mean": -1.34, "standard_error": 0.082, "cells": 127, "mean_from_the_stack_with_no_layer": -1.087}, "r2SCAN": {"vacuum_step_hafnia_less_silica_eV": -1.22, "slab_gap_eV": 4.348, "highest_filled_state_shares": {"O": 0.94, "Si": 0.04, "Hf": 0.0, "Na": 0.02, "Dy": 0.0}, "lowest_empty_state_shares": {"O": 0.41, "Si": 0.0, "Hf": 0.56, "Na": 0.02, "Dy": 0.0}, "threshold_shift_V": -1.166, "largest_force_left_eV_per_angstrom": 0.139, "dopants": {"Dy": {"effective_coordination_number": 4.13, "oxygen_bond_angstrom": 2.17, "share_of_its_oxygens_on_Si": 0.78, "share_of_its_oxygens_on_Hf": 0.44}, "Na": {"effective_coordination_number": 3.98, "oxygen_bond_angstrom": 2.35, "share_of_its_oxygens_on_Si": 0.64, "share_of_its_oxygens_on_Hf": 0.59}}, "Si_O_Si_bridges": 39, "oxygens_on_one_Si": 18, "O_O_bonds": 0}, "structure_from_the_learned_potentials": {"cell_angstrom": [10.5, 10.5, 29.0], "elements": "O Si Si Si O O O Si O O O Si Si O Si O Si Si Si O Si O O Si O O O Si Si O O O O O Si O O Si O O Si O O O O Si O O Si O O O O Si O Si O O O Si Si O O Si O O O O O O O O Hf O O Hf O O O O Hf O O Hf Hf O Hf O O O Hf O Hf O O O O O Hf O Hf O O O Hf O O Hf O O Hf Hf O O Hf O O O O Hf Hf O O O O Hf O Hf O O Hf O O O Hf O O O Hf O Hf O O Hf O O O Na Na O Na Dy Na O O Dy Na Na", "tags": "11100011111001000110111001011001110001011000001100101011000001110010000121212211121221122211111221212111221211112122221122111122221211222222112111111111111111", "positions_angstrom": [[5.36, 2.832, 12.408], [7.133, 1.104, 14.981], [6.314, 7.509, 9.448], [1.159, 3.825, 6.217], [6.919, 7.622, 6.232], [6.469, 1.469, 6.454], [10.31, 4.224, 10.197], [0.219, 3.978, 11.78], [6.603, 0.018, 13.868], [9.728, 1.52, 9.62], [5.486, 8.721, 10.095], [8.874, 3.632, 6.542], [10.361, 4.846, 8.718], [9.769, 8.085, 16.268], [3.841, 4.795, 6.021], [1.033, 4.197, 7.804], [7.846, 0.888, 7.131], [8.165, 1.37, 10.094], [4.406, 9.919, 10.332], [4.77, 3.497, 5.622], [6.146, 6.681, 12.306], [0.573, 0.087, 11.056], [2.026, 10.348, 17.658], [8.081, 8.376, 7.116], [1.217, 0.791, 8.454], [9.91, 5.038, 12.678], [1.856, 8.238, 7.634], [7.001, 8.932, 14.159], [0.196, 0.172, 9.472], [8.982, 2.022, 6.836], [10.392, 9.069, 9.086], [5.916, 1.556, 15.944], [4.617, 6.216, 12.266], [7.107, 5.778, 13.257], [2.26, 1.358, 7.351], [3.602, 4.779, 7.62], [3.718, 9.927, 8.844], [9.962, 0.842, 12.042], [2.317, 4.683, 5.428], [7.132, 2.574, 10.471], [5.506, 2.398, 10.882], [7.567, 8.204, 8.676], [1.594, 2.268, 6.202], [10.159, 4.002, 5.591], [4.715, 6.122, 5.699], [6.066, 3.047, 6.505], [6.174, 8.197, 12.957], [7.907, 2.432, 14.439], [0.318, 7.854, 8.11], [0.245, 6.421, 8.883], [3.504, 9.691, 11.602], [8.157, 9.908, 6.575], [10.355, 0.153, 13.417], [4.162, 3.597, 8.562], [10.12, 2.457, 12.192], [2.294, 9.088, 16.613], [7.372, 3.883, 5.98], [3.384, 2.216, 8.163], [7.768, 0.681, 8.717], [3.17, 9.232, 7.468], [5.41, 7.195, 6.709], [4.43, 3.537, 10.181], [6.747, 6.625, 10.742], [0.166, 7.125, 17.196], [5.585, 6.609, 8.224], [2.811, 0.039, 6.574], [5.168, 0.894, 10.432], [9.612, 7.793, 6.989], [8.996, 4.578, 7.865], [4.389, 8.449, 6.777], [5.712, 3.369, 8.077], [3.859, 8.932, 16.304], [4.237, 0.01, 23.143], [6.399, 7.021, 18.002], [5.709, 0.011, 21.758], [3.064, 10.258, 19.454], [2.944, 8.767, 23.515], [8.229, 7.009, 21.564], [6.974, 10.367, 17.872], [4.253, 5.432, 19.979], [0.666, 1.529, 17.896], [8.233, 3.51, 21.565], [3.545, 4.337, 14.794], [4.237, 3.51, 23.146], [6.821, 5.263, 22.05], [3.486, 5.488, 17.646], [9.43, 3.115, 15.741], [5.704, 7.011, 21.756], [0.138, 1.76, 23.566], [0.138, 8.761, 23.568], [5.498, 5.112, 18.422], [7.31, 8.758, 19.932], [8.152, 0.061, 19.46], [9.966, 0.31, 18.908], [8.559, 4.835, 15.629], [2.984, 0.011, 21.557], [5.385, 8.759, 23.571], [1.871, 8.691, 19.995], [9.489, 3.51, 23.146], [4.652, 3.118, 18.866], [1.571, 5.265, 22.044], [2.029, 3.15, 17.622], [7.107, 1.734, 19.76], [4.59, 0.379, 18.354], [1.574, 1.762, 22.043], [0.453, 7.014, 21.753], [8.583, 8.566, 14.013], [6.824, 1.76, 22.051], [1.643, 5.303, 19.882], [2.003, 1.7, 19.776], [5.565, 8.939, 17.439], [9.948, 9.834, 15.217], [5.709, 3.511, 21.759], [7.059, 5.287, 19.857], [1.573, 8.763, 22.042], [0.458, 0.012, 21.752], [0.136, 5.262, 23.569], [5.382, 5.262, 23.572], [6.599, 3.754, 17.472], [2.875, 3.717, 19.434], [9.487, 7.011, 23.146], [8.235, 0.004, 21.565], [6.402, 8.555, 15.613], [1.494, 9.252, 15.234], [0.254, 1.081, 16.008], [5.96, 1.839, 17.962], [2.982, 3.513, 21.562], [9.492, 0.008, 23.145], [8.195, 5.263, 23.519], [8.198, 1.763, 23.52], [2.899, 6.911, 19.406], [2.942, 5.267, 23.515], [4.215, 8.441, 18.996], [9.681, 2.865, 17.688], [6.822, 8.761, 22.049], [2.977, 7.02, 21.56], [0.456, 3.513, 21.753], [2.945, 1.764, 23.514], [4.234, 7.012, 23.144], [5.386, 1.76, 23.572], [7.962, 6.974, 19.366], [0.733, 3.569, 15.104], [8.195, 8.76, 23.522], [2.176, 4.548, 16.162], [0.662, 5.889, 16.295], [1.791, 3.898, 12.002], [8.311, 0.313, 15.754], [1.479, 1.782, 14.058], [6.266, 4.112, 15.165], [8.438, 0.532, 11.484], [4.301, 9.462, 13.71], [3.766, 4.341, 12.643], [7.763, 3.67, 12.502], [9.747, 6.815, 18.513], [1.672, 7.807, 17.546], [9.045, 6.266, 14.235], [1.588, 8.854, 12.002], [8.506, 3.606, 19.356]]}, "structure_after_r2SCAN": {"cell_angstrom": [10.5, 10.5, 29.0], "elements": "O Si Si Si O O O Si O O O Si Si O Si O Si Si Si O Si O O Si O O O Si Si O O O O O Si O O Si O O Si O O O O Si O O Si O O O O Si O Si O O O Si Si O O Si O O O O O O O O Hf O O Hf O O O O Hf O O Hf Hf O Hf O O O Hf O Hf O O O O O Hf O Hf O O O Hf O O Hf O O Hf Hf O O Hf O O O O Hf Hf O O O O Hf O Hf O O Hf O O O Hf O O O Hf O Hf O O Hf O O O Na Na O Na Dy Na O O Dy Na Na", "tags": "11100011111001000110111001011001110001011000001100101011000001110010000121212211121221122211111221212111221211112122221122111122221211222222112111111111111111", "positions_angstrom": [[5.354, 2.808, 12.406], [7.21, 1.11, 14.769], [6.323, 7.481, 9.432], [1.159, 3.825, 6.217], [6.919, 7.622, 6.232], [6.469, 1.469, 6.454], [10.274, 4.215, 10.185], [0.306, 3.974, 11.727], [6.861, -0.072, 13.724], [9.74, 1.511, 9.604], [5.485, 8.673, 10.091], [8.874, 3.632, 6.542], [10.361, 4.846, 8.718], [9.814, 8.172, 16.424], [3.841, 4.795, 6.021], [1.033, 4.197, 7.804], [7.846, 0.888, 7.131], [8.189, 1.342, 10.098], [4.386, 9.853, 10.346], [4.77, 3.497, 5.622], [6.295, 6.602, 12.261], [0.63, 0.108, 11.041], [2.156, 10.089, 17.51], [8.081, 8.376, 7.116], [1.217, 0.791, 8.454], [10.076, 5.055, 12.658], [1.856, 8.238, 7.634], [7.168, 8.855, 14.019], [0.21, 0.163, 9.472], [8.982, 2.022, 6.836], [10.392, 9.069, 9.086], [5.96, 1.376, 15.754], [4.731, 6.251, 12.429], [7.263, 5.715, 13.202], [2.26, 1.358, 7.351], [3.602, 4.779, 7.62], [3.718, 9.927, 8.844], [10.033, 0.865, 12.035], [2.317, 4.683, 5.428], [7.122, 2.518, 10.473], [5.5, 2.344, 10.888], [7.567, 8.204, 8.676], [1.594, 2.268, 6.202], [10.159, 4.002, 5.591], [4.715, 6.122, 5.699], [6.066, 3.047, 6.505], [6.439, 8.156, 12.754], [7.848, 2.466, 14.173], [0.318, 7.854, 8.11], [0.245, 6.421, 8.883], [3.501, 9.539, 11.613], [8.157, 9.908, 6.575], [10.45, 0.155, 13.4], [4.162, 3.597, 8.562], [10.191, 2.476, 12.16], [2.378, 8.84, 16.453], [7.372, 3.883, 5.98], [3.384, 2.216, 8.163], [7.768, 0.681, 8.717], [3.17, 9.232, 7.468], [5.41, 7.195, 6.709], [4.45, 3.516, 10.18], [6.742, 6.506, 10.666], [0.217, 7.01, 17.073], [5.585, 6.609, 8.224], [2.811, 0.039, 6.574], [5.125, 0.841, 10.478], [9.612, 7.793, 6.989], [8.996, 4.578, 7.865], [4.389, 8.449, 6.777], [5.712, 3.369, 8.077], [3.931, 8.618, 16.13], [4.355, -0.267, 22.959], [6.514, 6.767, 17.796], [5.828, -0.266, 21.574], [3.204, 9.966, 19.281], [3.063, 8.49, 23.331], [8.348, 6.732, 21.38], [7.136, 10.107, 17.629], [4.371, 5.139, 19.798], [0.798, 1.341, 17.816], [8.351, 3.233, 21.381], [3.477, 4.224, 14.679], [4.356, 3.234, 22.962], [6.94, 4.986, 21.866], [3.56, 5.323, 17.483], [9.452, 2.829, 15.61], [5.823, 6.734, 21.572], [0.256, 1.483, 23.382], [0.256, 8.485, 23.385], [5.596, 4.854, 18.223], [7.41, 8.487, 19.735], [8.257, -0.207, 19.262], [10.075, 0.077, 18.755], [8.673, 4.61, 15.568], [3.102, -0.266, 21.374], [5.503, 8.482, 23.387], [1.984, 8.425, 19.812], [9.607, 3.233, 22.962], [4.739, 2.857, 18.608], [1.689, 4.988, 21.86], [2.074, 3.017, 17.482], [7.201, 1.452, 19.572], [4.737, 0.077, 18.15], [1.693, 1.485, 21.859], [0.572, 6.737, 21.569], [8.758, 8.488, 14.025], [6.943, 1.484, 21.867], [1.759, 5.049, 19.707], [2.14, 1.442, 19.602], [5.664, 8.712, 17.265], [10.047, 9.79, 15.199], [5.827, 3.234, 21.575], [7.139, 5.037, 19.672], [1.692, 8.486, 21.858], [0.576, -0.265, 21.568], [0.254, 4.985, 23.385], [5.501, 4.985, 23.388], [6.742, 3.507, 17.307], [2.994, 3.47, 19.267], [9.605, 6.734, 22.962], [8.354, -0.272, 21.382], [6.479, 8.421, 15.411], [1.534, 8.993, 15.081], [0.529, 0.898, 15.927], [6.075, 1.593, 17.761], [3.1, 3.236, 21.378], [9.61, -0.269, 22.961], [8.314, 4.986, 23.336], [8.316, 1.486, 23.337], [3.012, 6.647, 19.222], [3.06, 4.99, 23.331], [4.335, 8.18, 18.838], [9.786, 2.62, 17.558], [6.941, 8.484, 21.865], [3.096, 6.743, 21.376], [0.575, 3.236, 21.57], [3.064, 1.487, 23.33], [4.352, 6.736, 22.96], [5.504, 1.484, 23.388], [8.056, 6.704, 19.175], [0.751, 3.39, 15.015], [8.314, 8.483, 23.338], [2.122, 4.446, 16.026], [0.623, 5.916, 15.933], [1.885, 3.914, 11.811], [8.542, 0.628, 15.625], [1.818, 1.596, 14.158], [6.42, 4.088, 14.962], [8.51, 0.525, 11.487], [4.288, 8.514, 13.557], [3.811, 4.336, 12.558], [7.894, 3.723, 12.312], [9.858, 6.482, 18.354], [1.768, 7.56, 17.403], [9.215, 6.124, 14.277], [1.522, 9.04, 12.338], [8.555, 3.353, 19.166]]}, "notes_on_the_results": {"known_limit": "Where our DFT code holds a lanthanide's 4f shell in the core, it uses pslibrary's PAW files with an added f projector. That projector was set by agreement with VASP, so a repeat in VASP isn't wholly independent. "}, "run_times": ["melt and quench of 2 cells with the learned potential PET-MAD, 64 runs (158 atoms): 2,603 to 5,170 s each on 4 vCPUs (AMD EPYC, Intel Xeon).", "r²SCAN relaxation in our DFT code, 127 runs (158 atoms): 119 to 779 s each on 16 vCPUs (AMD EPYC, Intel Xeon).", "HSE06 single point in our DFT code, 4 runs (158 atoms): 431 to 1,361 s each on 16 vCPUs (AMD EPYC, Intel Xeon)."]}